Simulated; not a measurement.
{"title": "The resistivity that dilute O adds to Ru", "method": "Plane-wave PAW DFT in our DFT code, at 570 eV with a Fermi–Dirac smearing of 0.1 eV. In a small cell of 72 sites, r²SCAN relaxed each defect from one or more shaken starts with no symmetry, and the lowest end was searched for lower electronic and magnetic states in each functional but LAK, which is run without spin, and only where r²SCAN finds no moment. A moment that gains under 0.01 eV is dropped. That form, and up to two within 0.2 eV of it, were then relaxed with their symmetry held in a large cell of 216 sites at the crystal's own lattice, which chose between them. The resistivity is that of a lone defect in the infinite metal, to all orders in the large cell's self-consistent potential (on 3×3×3 k-points), and is averaged over its equivalent sites and orientations. One at.% is one defect for each 100 of the crystal's atoms. At the Ru site, a separate search in that small cell began with the guest in holes beside the empty site. A few of its lowest new ends were further starts, and were ranked in the large cell too. One is taken if it's lower by about 0.02 eV or more. PBEsol, RPBE and LAK take the same structure, scaled to their own volume of the crystal. It's the cold, dilute limit, with no phonons, clusters or Kondo effect, and with no spin–orbit coupling unless that is named.", "our tests": "In our r²SCAN tests on about ten symmetric defects in six good metals, a denser mesh or a smearing of 0.04 eV changed the resistivity by at most 2%, and a cell of half the size by at most 4% (or 5% for one very weak scatterer). On 28 impurities' places, about twice as many fresh starts of the same kinds found nothing lower by more than about 0.01 eV, but other kinds of start often did. The functionals' spread is no bound on the error. Every guest between the sites also had a separate search, which began with it in a host atom's place. That found a lower form for about one in twelve, all in compounds, and their records give that form or tell of it. About half of all the guests between the sites also had a wider search in VASP, which led to a form lower than ours for about 4% of them, so some of the rest probably have one too. Where H, B, C, N, O, F, P, S, Cl or Ar stands for a host atom, it was also searched from farther off that site. That found a lower form or pair at about one site in five, as their records say. Other guests had that search only in a few roomy hosts. About 600 of the searched sites also had a wider search in VASP, which led to a still lower form or pair at about 4% of them, so some of the rest probably have one too.", "lab check": "This method passed its lab check on elemental metals. The main method differed from the measured residual resistivities of 67 solutes and vacancies, in 12 elemental metals, by 30% on average, where our limit for passing is 35%. The 6 vacancies were off by a factor of 1.6 on average (5 too high), and the 12 solutes in cobalt by a factor of 1.6 on average (11 too low). The worst was a magnetic solute, too low by a factor of 4.9 in r²SCAN, but within a quarter in three other functionals. The main method differed from 6 less certain values, among them Ru's only two, by a factor of 2.3 on average. We found no measurement for Rh, Ir or a compound.", "host": {"formula": "Ru", "structure": "hcp", "space group": "P6_3/mmc (194)", "a, b and c in r²SCAN, Å": [2.705, 2.705, 4.264]}, "defects": [{"defect": "O between the sites", "the added resistivity in the dilute limit, in µΩ·cm per at.%, as a mean over directions": {"r²SCAN": 6.5, "PBEsol": 6.53, "RPBE": 6.63, "LAK": 6.64}, "the methods' range, as % of their mean": 2, "that resistivity along each axis, in r²SCAN": {"a": 7.17, "c": 5.17}, "that resistivity from the small cell, in r²SCAN": {"relaxed": 6.47}, "the relaxed defect, in r²SCAN": {"nearest atoms' distances from it, Å (and those of their sites in the perfect crystal)": ["1 Ru at 1.88 (1.50)", "3 Ru at 1.91 (1.68)"], "largest move of a host atom, Å": 0.38, "swelling of the crystal at a fixed number of sites, Å³, from the stress": 11.6, "Bader charge, e": -0.98}, "search": {"starts": 4, "of which ended in this form": 2, "next lowest ends, in r²SCAN": [{"eV higher, in the small cell": 0.46, "nearest atoms": {"Ru": 6}, "shortest distance, Å": 1.99}]}}, {"defect": "O bound to a vacancy on the Ru site", "the added resistivity in the dilute limit, in µΩ·cm per at.%, as a mean over directions": {"r²SCAN": 8.19, "PBEsol": 8.17, "RPBE": 8.23, "LAK": 8.41}, "the methods' range, as % of their mean": 3, "that resistivity along each axis, in r²SCAN": {"a": 8.98, "c": 6.61}, "that resistivity from the small cell, in r²SCAN": {"relaxed": 8.15, "with the host's atoms left on their sites": 7.73}, "the relaxed defect, in r²SCAN": {"nearest atoms' distances from it, Å (and those of their sites in the perfect crystal)": ["3 Ru at 1.97 (1.93)"], "largest move of a host atom, Å": 0.05, "distance from the site's middle, Å": 1.0, "swelling of the crystal at a fixed number of sites, Å³, from the stress": 0.3, "Bader charge, e": -0.89}, "search": {"starts": 5, "of which ended in this form": 1, "next lowest ends, in r²SCAN": [{"eV higher, in the large cell": 0.4, "nearest atoms": {"Ru": 4}, "shortest distance, Å": 2.09}, {"eV higher, in the large cell": 0.4, "nearest atoms": {"Ru": 4}, "shortest distance, Å": 2.0}]}}], "where it sits": {"about": "Each place's energy over the lowest one's, in eV, with any host atom that it replaces returned to the crystal. Vibrations are left out, and this doesn't say how much dissolves.", "between the sites": {"r²SCAN": 0.0, "PBEsol": 0.0, "RPBE": 0.0}, "bound to a vacancy on the Ru site": {"r²SCAN": 0.3, "PBEsol": 0.32, "RPBE": 0.19}}, "series": ["The resistivity of O between the sites in conductors for wiring", "The resistivity of foreign atoms between the sites of Ru", "The resistivity of O in place of an atom in conductors for wiring", "The resistivity of foreign atoms on the Ru site of Ru"], "structures, in r²SCAN": {"crystal": {"primitive vectors, Å": [[2.7045, 0.0, 0.0], [-1.3523, 2.3422, 0.0], [0.0, 0.0, 4.2635]], "atoms, Å": ["Ru 0 1.5615 1.0659", "Ru 1.3523 0.7807 3.1976"], "supercell, in primitive vectors": [[3, -3, 0], [-3, -6, 0], [0, 0, -4]]}, "O between the sites": {"place in the crystal, Å": [0.0, 1.561, 2.564], "nearest atoms, from there": ["O 0 0 0", "Ru 0 0 -1.878", "Ru 0 1.751 0.761", "Ru 1.516 -0.875 0.761", "Ru -1.516 -0.875 0.761", "Ru 0 0 2.811", "Ru 2.712 -0.007 -1.524", "Ru 1.35 2.352 -1.524", "Ru -1.35 2.352 -1.524", "Ru 1.362 -2.345 -1.524", "Ru -1.362 -2.345 -1.524", "Ru -2.712 -0.007 -1.524", "Ru 2.707 1.563 0.638", "Ru 0 -3.126 0.638", "Ru -2.707 1.563 0.638", "Ru 2.736 0.011 2.803", "Ru 1.377 2.364 2.803", "Ru -1.377 2.364 2.803", "Ru 1.359 -2.375 2.803", "Ru -1.359 -2.375 2.803", "Ru -2.736 0.011 2.803", "Ru 0 1.63 -3.716", "Ru 1.411 -0.815 -3.716", "Ru -1.411 -0.815 -3.716"]}, "O bound to a vacancy on the Ru site": {"place of the site that lost its atom, Å": [0.0, 1.561, 1.066], "nearest atoms, from there": ["O 0 0 -0.997", "Ru 0 1.534 2.125", "Ru 1.329 -0.767 2.125", "Ru -1.329 -0.767 2.125", "Ru 0 1.614 -2.132", "Ru 1.398 -0.807 -2.132", "Ru -1.398 -0.807 -2.132", "Ru 2.739 0.001 0.021", "Ru 1.37 2.371 0.021", "Ru -1.37 2.371 0.021", "Ru 1.369 -2.372 0.021", "Ru -1.369 -2.372 0.021", "Ru -2.739 0.001 0.021", "Ru 2.7 1.559 2.124", "Ru 0 -3.117 2.124", "Ru -2.7 1.559 2.124", "Ru 2.714 1.567 -2.117", "Ru 0 -3.134 -2.117", "Ru -2.714 1.567 -2.117", "Ru 0 0 4.241", "Ru 0 0 -4.295", "Ru 4.052 -0.783 -2.133", "Ru 1.348 3.901 -2.133", "Ru -1.348 3.901 -2.133", "Ru 2.704 -3.118 -2.133", "Ru -2.704 -3.118 -2.133", "Ru -4.052 -0.783 -2.133"]}}, "run_times": ["r²SCAN relaxation of the perfect crystal in our DFT code (2 atoms): 9 s on 8 vCPUs (AMD EPYC).", "r²SCAN relaxations from several starts, without symmetry, in our DFT code, 3 runs (72 to 73 atoms): 618 to 1,443 s each on 16 vCPUs (AMD EPYC).", "r²SCAN search for lower electronic states in our DFT code, 2 runs (72 to 73 atoms): 786 to 1,027 s each on 16 vCPUs (AMD EPYC).", "PBEsol stresses of the perfect crystal, for its volume, in our DFT code (2 atoms): 14 s on 8 vCPUs (AMD EPYC).", "PBEsol search for lower electronic states in our DFT code, 2 runs (72 to 73 atoms): 429 to 664 s each on 16 vCPUs (AMD EPYC, Intel Xeon).", "RPBE stresses of the perfect crystal, for its volume, in our DFT code (2 atoms): 15 s on 8 vCPUs (AMD EPYC).", "RPBE search for lower electronic states in our DFT code, 2 runs (72 to 73 atoms): 393 to 703 s each on 16 vCPUs (AMD EPYC, Intel Xeon).", "r²SCAN relaxation in our DFT code, 2 runs (216 to 217 atoms): 357 to 665 s each on 16 vCPUs (AMD EPYC).", "r²SCAN residual resistivity in our DFT code, 5 runs (72 to 217 atoms): 95 to 1,104 s each on 16 vCPUs (AMD EPYC, Intel Xeon).", "PBEsol residual resistivity in our DFT code, 2 runs (216 to 217 atoms): 357 to 435 s each on 16 vCPUs (AMD EPYC).", "RPBE residual resistivity in our DFT code, 2 runs (216 to 217 atoms): 388 to 405 s each on 16 vCPUs (AMD EPYC).", "LAK stresses of the perfect crystal, for its volume, in our DFT code (2 atoms): 19 s on 8 vCPUs (AMD EPYC).", "LAK residual resistivity in our DFT code (217 atoms): 482 s on 16 vCPUs (AMD EPYC).", "r²SCAN single point on the perfect supercell in our DFT code, 2 runs (72 to 216 atoms): 18 to 37 s each on 16 vCPUs (AMD EPYC).", "PBEsol single point on the perfect supercell in our DFT code (216 atoms): 38 s on 16 vCPUs (AMD EPYC).", "RPBE single point on the perfect supercell in our DFT code (216 atoms): 33 s on 16 vCPUs (AMD EPYC).", "r²SCAN stresses of the perfect crystal, for its volume, in our DFT code (2 atoms): 17 s on 8 vCPUs (AMD EPYC).", "r²SCAN relaxation in our DFT code, in which at least one calculation stopped for want of memory, 2 runs: 203 to 235 s each on 16 vCPUs (AMD EPYC).", "r²SCAN relaxation in our DFT code, 2 runs (216 atoms): 31 to 39 s each on one H200.", "LAK residual resistivity in our DFT code, in which at least one calculation stopped for want of memory: 322 s on 16 vCPUs (AMD EPYC).", "LAK residual resistivity in our DFT code (216 atoms): 35 s on one H100."]}